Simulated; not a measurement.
{"formula": "Y3Mg3RhPd2", "space_group": "P-62m", "property": "orbital make-up of the electronic states", "method": {"name": "r²SCAN, with Löwdin's projections of the states", "program": "our DFT code", "known_error": "In our tests on 61 crystals, our DFT code and VASP agreed within 0.05 eV on a centre and 1 point on a share nine times in ten, but another choice of orbitals often changes a share by 10 to 60% of itself, and typically moves a centre by 0.1 eV, or by 0.3 for an early metal's d and 0.7 for a metal's p."}, "notes": ["Our DFT code projects the states on free atoms' orbitals, made orthogonal by Löwdin's method, and our own script averages over energy, so counts and shares are approximate.", "A shell's centre is the mean energy of the middle 80% of its filled states, over all its element's atoms, and its marks are the means around their 10% and 90% points. Its count includes its share of the bonds, so a formally empty shell has one too.", "Energies are from the Fermi level, and states are counted down to −12 eV, or −17 for Y 4d. A shell may have gaps between its marks, so its centre is a mean and needn't be a level. Weight in a distant band can pull a mark far out, and the centre too.", "Densities of states are of both spins, and are converged to about 5%, except beside narrow peaks and in dips. Those at the Fermi level are averaged over about 0.1 eV, so beside a steep edge they take in its tail.", "The rest of the states lies in shells that aren't named, such as most elements' outer s, or in no orbital, as between the atoms. Most metals' empty p shells aren't projected on, so their neighbours' counts and shares take in part of that weight.", "The d shell of Y is wide enough to take in part of the neighbours' states, so its weight in the filled states and at the Fermi level can be too high."], "structure": {"cell": {"a": 7.381, "c": 4.074}, "sites": [["Y", "3f", 0.4062, 0, 0], ["Mg", "3g", 0.7591, 0, 0.5], ["Rh", "1a", 0, 0, 0], ["Pd", "2d", "1/3", "2/3", 0.5]], "relaxed_in": "r²SCAN", "starting_structure": "a calculated one from the Open Quantum Materials Database"}, "values": {"filled_shells": {"Y 4d": {"electrons_per_atom": 2.1, "centre_eV": -2.14, "lower_mark_eV": -4.1, "upper_mark_eV": -0.2}, "Rh 4d": {"electrons_per_atom": 8.8, "centre_eV": -2.33, "lower_mark_eV": -3.2, "upper_mark_eV": -1.4}, "Pd 4d": {"electrons_per_atom": 9.4, "centre_eV": -3.5, "lower_mark_eV": -4.0, "upper_mark_eV": -2.8}}, "states_at_the_fermi_level_per_eV_per_atom": 0.59, "mean_states_per_eV_per_atom_in_ranges_from_the_fermi_level": {"−1.5 to 0 eV": 0.48, "−0.3 to 0 eV": 0.61, "0 to 0.3 eV": 0.79, "0 to 1.5 eV": 0.73}, "shares_at_the_fermi_level_percent": {"Y 4d": 53, "Rh 4d": 6, "Pd 4d": 4, "the rest": 38}, "states_at_the_fermi_level_per_eV_per_atom_of_its_element": {"Y 4d": 0.93, "Rh 4d": 0.3, "Pd 4d": 0.1}}, "ground_state": {"method": "r²SCAN", "program": "our DFT code", "energy_above_hull_meV_per_atom": 9, "magnetic_order": "none"}, "notes_on_the_results": {"notes": ["Within 1.5 eV of the Fermi level the density of states, per eV and atom and averaged over about 0.1 eV, is highest (1.04) at +0.70 eV. It stays above half of that from −0.38 to +1.38 eV. Within 1.5 eV of the Fermi level it is lowest (0.28) at −0.65 eV."]}, "run_times": {"this_property": ["Our DFT code, r²SCAN single point with density of states (9 atoms, 324 k-points, 1,936-point k-mesh for the density of states): 21 s on 16 vCPUs (AMD EPYC)."]}}